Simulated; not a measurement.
{"formula": "BiNiO3", "space_group": "R-3", "property": "plasma frequency and Fermi velocity", "method": {"name": "r²SCAN+U (U = 2.4 eV on Ni)", "program": "The DFT code and BoltzTraP2 26.3.1", "known_error": "In our tests on 28 metals, its plasma frequencies missed the measured ones by 13% in the median and were mostly too high, most of all in the magnets Fe and FeSn, at 1.7 and 2.6 times the measured."}, "notes": ["BoltzTraP2 interpolated the bands from 294 irreducible k-points. The sums over the Fermi surface are at 300 K, without spin–orbit coupling. The plasma frequency is Drude's, unscreened. All electrons are taken to have one mean free path λ, which isn't calculated. Correlations that make electrons heavier are left out.", "These figures depend on the U, and this method can leave a real Mott insulator metallic.", "These are the figures of the magnetic order that is given, and can change much with that order.", "The remaining notes are on the crystal's structure and ground state.", "r²SCAN+U can choose the wrong magnetic order, or give one to a crystal that really has none."], "caution": "The crystal's structure or ground state is in some doubt; see the notes after the results.", "values": {"plasma_frequency_eV": 1.34, "rms_fermi_velocity_1e5_m_per_s": 1.62, "resistivity_times_mean_free_path_1e-16_ohm_m2": 79.5, "lowest_plasma_frequency_eV": 1.29, "highest_plasma_frequency_eV": 1.42, "resistivity_times_mean_free_path_along_best_axis_1e-16_ohm_m2": 60.0, "resistivity_times_mean_free_path_along_worst_axis_1e-16_ohm_m2": 94.9, "spin_polarisation_of_current_percent": 79}, "structure": {"cell": {"a": 5.495, "c": 14.406}, "sites": [["Bi", "6c", 0, 0, 0.1351], ["Ni", "6c", 0, 0, 0.3473], ["O", "18f", 0.0235, 0.3037, 0.2541]], "relaxed_in": "r²SCAN+U (U = 2.4 eV on Ni)", "starting_structure": "a calculated one from the Open Quantum Materials Database"}, "ground_state": {"method": "r²SCAN+U", "program": "dft", "energy_above_hull_meV_per_atom": 143, "magnetic_order": "ferromagnetic", "kind_of_order_is_decided_in_this_method": false}, "notes_on_the_results": {"notes": ["The plasma frequency is 1.29 eV in the ab plane and 1.42 along c, with a root mean square of 1.34.", "The resistivity times λ is 94.9 × 10⁻¹⁶ Ω m² in the ab plane and 60.0 along c, with a harmonic mean of 79.5.", "The mean plasma frequency is 1.26 eV for the majority spin and 0.43 eV for the minority spin, which add in squares. In these sums the two spins have 0.03 and 0.30 states per eV and atom, with root-mean-square velocities of 5.08 and 0.55 × 10⁵ m/s. With one relaxation time, the current's spin polarisation is 79%, in favour of the majority spin.", "The remaining notes are on the crystal's structure and ground state.", "Another structure of this formula, one from the Materials Project in space group P2_1/m, lies 110 meV per atom below the crystal.", "The magnetic order is undecided, since the lowest states are too close to rank with confidence.", "The crystal comes out as a metal with its U, which suits insulators: a U favours moments, and an order of charges or orbitals that would open a gap can be missed."]}, "run_times": {"this_property": ["r²SCAN+U single point with band energies, 3 runs (10 atoms, 784 k-points, spin-polarised): from 21 s (bands at 125 k-points) to 27 s (bands at 320 k-points) on 16 vCPUs (AMD EPYC), summing to 75 s.", "BoltzTraP2, band interpolation and Boltzmann transport, 2 runs (10 atoms, 4 bands): 3 s (125 irreducible k-points) and 4 s (294 irreducible k-points) on 4 vCPUs (AMD EPYC).", "Together these used 20 vCPU-minutes."]}}